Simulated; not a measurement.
{"formula": "KBF4", "space_group": "Pnma", "property": "effective masses", "method": {"name": "r²SCAN without spin–orbit coupling or phonons, as the bare bands' conductivity masses, averaged over each edge's carriers at 300 K", "program": "Our DFT code and BoltzTraP2 26.3.1", "known_error": "We have no test on bands as narrow as its holes', whose masses depend strongly on the functional, and whose real carriers often hop as small polarons, while in our tests the electrons' masses of 12 semiconductors were 8% off HSE06's."}, "notes": ["A carrier's mass is the harmonic mean over directions.", "The distance to the next band is the least at one k-point, among the states within 0.1 eV of the edge.", "Coordinates of k are in the reciprocal axes of the conventional cell.", "The remaining notes are on the crystal's structure and ground state.", "The gap of a halide in r²SCAN is typically 25 to 35% too narrow, by our tests."], "caution": "The crystal's structure or ground state is in some doubt; see the notes after the results.", "values": {"electron_mass_mₑ": 0.61, "electron_masses_by_direction_mₑ": {"along b": 0.6, "along a": 0.61, "along c": 0.61}, "electron_density_of_states_mass_mₑ": 0.6, "effective_density_of_conduction_states_at_300_K_per_cm3": 1.2e+19, "conduction_bottom_at": "Γ", "distance_to_the_next_conduction_band_eV": 1.79, "hole_mass_mₑ": 26, "hole_masses_by_direction_mₑ": {"along b": 18, "along c": 27, "along a": 44}, "hole_density_of_states_mass_mₑ": 26, "effective_density_of_valence_states_at_300_K_per_cm3": 3.3e+21, "valence_top_at": "near k = (0, 0, 0.3)", "distance_to_the_next_valence_band_eV": 0.0}, "structure": {"cell": {"a": 8.577, "b": 5.389, "c": 6.964}, "sites": [["K", "4c", 0.1829, 0.25, 0.1594], ["B", "4c", 0.066, 0.25, 0.6886], ["F", "4c", 0.1878, 0.25, 0.5551], ["F", "4c", 0.4217, 0.25, 0.9029], ["F", "8d", 0.0789, 0.0381, 0.806]], "relaxed_in": "r²SCAN", "starting_structure": "a measured one from the Crystallography Open Database"}, "ground_state": {"method": "r²SCAN", "program": "our DFT code", "energy_above_hull_meV_per_atom": 0, "magnetic_order": "none"}, "notes_on_the_results": {"notes": ["The remaining notes are on the crystal's structure and ground state.", "Only estimates put some other structures of this formula higher, so one may still be lower. They rest partly on a stored DFT result in ABINIT's r²SCAN, shifted by a fit to the scale of our DFT code's r²SCAN, and partly on a structure that a learned potential relaxed, and DFT didn't."]}, "run_times": {"this_property": ["Our DFT code, r²SCAN single point with band energies, 5 runs (24 atoms, 36 k-points): from 8 s (bands at 39 k-points) to 18 s (bands at 150 k-points) on 16 vCPUs (AMD EPYC), summing to 66 s.", "BoltzTraP2, band interpolation and Boltzmann transport (24 atoms, 13 bands, 251 irreducible k-points): 7 s on 4 vCPUs (AMD EPYC).", "Together these used 18 vCPU-minutes."]}}